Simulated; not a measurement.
{"material": "amorphous SiO₂/largely crystalline HfO₂ with an oxide layer of 50% Al and 50% Po", "family": "dipole layers between amorphous silica and largely crystalline hafnia", "design": {"dopant": "Al", "codopant": "Po", "share": 50}, "added_cations_1e14_per_cm2": {"Al": 3.63, "Po": 3.63}, "method": "Learned potentials made this structure. NEP89 quenched the two films, and PET-MAD relaxed them, and then, with every mass set to 25 u, melted the middle of the stack at 5000 K, held it at 3200 K for 4.5 ps, cooled it to 1400 K in 9 ps and then to 100 K, and relaxed it. r²SCAN at 500 eV (PAW, Γ point, dipole correction) then relaxed it for up to 12 steps, towards 0.12 eV/Å. Atoms tagged 0 stayed where the potentials put them, and those tagged 2 moved as one body. The undoped stacks' and crystalline oxides' values were calculated beforehand in the DFT code, with the same PAW files. A threshold shift is the vacuum step of a blank, which is the same stack with a layer of HfO₂, less this stack's.", "check_against_measurements": "This method missed its check: for six elements, differences between mean shifts were 0.32 V off, where 0.25 was allowed and predicting no change gives 0.44. That supports a large change's direction, and not its size. The other quantities are unchecked. Measured with Al alone, in other stacks: +40 mV for each 10¹⁴/cm² (Suarez-Segovia et al., IEEE Electron Device Letters), and +0.12 V for 0.56 nm of its oxide (Zheng et al., IEEE Transactions on Electron Devices, 2022). No measured shift was compared for Po.", "limits": "There is no silicon channel, gate metal or fixed charge, and the layer was put at the interface by hand. The potentials have no explicit long-range electrostatics. PET-MAD's energies favour large dipoles more than r²SCAN's do, so it probably exaggerates differences between layers. The slab's free faces can set its gap. The melt's height is fixed by an assumed volume for each oxide, which the added thickness mostly repeats.", "note": "This is one small glass. Its step scatters from glass to glass by 0.6 to 1.2 V, depending on the layer, so only the mean of many is a prediction. A state's shares are as the DFT code divides it among the atoms, and another division would give other shares.", "zero_of_the_shifts": "The blank only adds HfO₂ to HfO₂, which should shift nothing, yet its vacuum step lies 0.26 ± 0.05 V from that of the stack with no layer, for an unknown cause. So the zero of these shifts is unsure by about that much, and those from the blank were mostly more negative than the measured ones.", "threshold_shift_of_all_cells_V": {"mean": -0.625, "standard_error": 0.078, "cells": 123, "mean_from_the_stack_with_no_layer": -0.358}, "r2SCAN": {"vacuum_step_hafnia_less_silica_eV": 0.182, "slab_gap_eV": 1.686, "highest_filled_state_shares": {"O": 0.95, "Si": 0.0, "Hf": 0.05, "Po": 0.0, "Al": 0.0}, "lowest_empty_state_shares": {"O": 0.46, "Si": 0.01, "Hf": 0.02, "Po": 0.51, "Al": 0.0}, "threshold_shift_V": -1.564, "largest_force_left_eV_per_angstrom": 0.104, "dopants": {"Al": {"effective_coordination_number": 4.05, "oxygen_bond_angstrom": 1.773, "share_of_its_oxygens_on_Si": 0.36, "share_of_its_oxygens_on_Hf": 0.36}, "Po": {"effective_coordination_number": 3.63, "oxygen_bond_angstrom": 2.072, "share_of_its_oxygens_on_Si": 0.21, "share_of_its_oxygens_on_Hf": 0.5}}, "Si_O_Si_bridges": 43, "oxygens_on_one_Si": 10, "O_O_bonds": 0}, "structure_from_the_learned_potentials": {"cell_angstrom": [10.5, 10.5, 29.0], "elements": "O O O O O O O O Si O Si O O O Si O Si O O Si O Si O O Si Si Si O O O Si O O O Si O Si O O O Si O O O O O O O O Si Si Si Si O Si O O O O Si O O Si O Si O Si O O O Si Si Hf O O Hf Hf O O O O Hf O O O O O Hf O Hf O O O O Hf O O Hf O Hf O Hf O O O O O O Hf O O O O Hf Hf Hf O Hf O O Hf O O O Hf O Hf O O O Hf Hf O O Hf O Hf O O O Hf O Hf O Po O O O O Al Al O Al O Po O O O O O O O Po Po Al O", "tags": "0010101011011011001010000001111001010101011010001010001011110011101010112121222212122121111211212112121222112222121121221121221221221121111212111111111111111111111111", "positions_angstrom": [[5.346, 7.885, 5.5], [6.791, 5.822, 5.901], [7.353, 1.917, 10.254], [0.037, 2.566, 6.716], [8.99, 7.466, 10.659], [3.437, 4.273, 8.135], [0.06, 3.681, 12.913], [1.665, 0.792, 5.748], [7.331, 8.54, 13.895], [8.615, 4.219, 14.841], [1.586, 2.216, 6.51], [7.293, 4.554, 9.993], [10.064, 9.89, 15.431], [2.336, 8.826, 7.247], [8.257, 0.821, 9.425], [1.532, 2.796, 9.85], [7.77, 0.373, 6.349], [4.191, 5.452, 5.877], [7.305, 8.654, 12.288], [1.474, 7.513, 7.723], [4.329, 1.312, 12.416], [8.383, 5.905, 6.17], [7.542, 0.557, 7.945], [5.347, 9.317, 7.697], [9.937, 8.491, 5.96], [5.214, 8.133, 8.811], [2.143, 9.734, 5.886], [1.857, 2.303, 14.147], [1.432, 5.606, 14.604], [3.96, 8.636, 9.69], [0.886, 1.28, 10.158], [5.153, 6.782, 7.896], [8.458, 3.424, 8.036], [2.797, 3.434, 12.084], [2.932, 2.97, 8.95], [4.099, 2.466, 9.933], [5.375, 6.476, 6.299], [8.171, 9.934, 10.23], [8.534, 5.994, 7.796], [2.318, 8.77, 11.692], [9.028, 3.075, 6.538], [8.653, 7.875, 14.539], [9.767, 5.1, 9.91], [8.937, 9.77, 6.05], [0.819, 6.366, 11.657], [9.098, 7.178, 5.424], [3.725, 9.862, 5.445], [1.899, 6.135, 6.943], [9.865, 1.216, 9.525], [8.52, 4.809, 8.906], [7.737, 8.469, 10.73], [2.922, 4.879, 6.704], [5.168, 9.394, 6.068], [10.449, 7.977, 7.415], [10.206, 8.343, 14.955], [0.84, 8.941, 5.181], [6.493, 7.98, 9.803], [1.732, 10.418, 9.776], [0.933, 1.428, 11.814], [1.342, 2.776, 12.647], [6.382, 10.398, 5.635], [2.355, 1.893, 7.897], [2.4, 8.911, 10.115], [5.587, 3.46, 11.715], [7.09, 3.322, 11.036], [8.192, 1.866, 5.841], [4.168, 2.662, 11.544], [2.261, 3.598, 5.913], [1.651, 7.653, 9.323], [8.988, 4.465, 5.686], [9.82, 6.156, 11.192], [9.043, 4.229, 13.298], [3.96, 2.371, 23.393], [2.351, 0.87, 16.079], [2.671, 4.124, 23.763], [0.221, 7.711, 18.454], [1.295, 4.123, 22.294], [0.172, 9.374, 21.997], [7.952, 5.866, 21.803], [7.947, 9.368, 21.802], [9.218, 3.681, 19.107], [3.957, 9.371, 23.394], [3.964, 7.794, 19.642], [5.426, 5.872, 21.996], [5.111, 7.621, 23.815], [3.366, 9.072, 15.306], [2.699, 9.372, 21.811], [0.802, 5.412, 16.544], [7.315, 5.01, 17.736], [8.502, 3.407, 16.946], [9.422, 1.551, 17.552], [7.917, 7.62, 23.755], [9.328, 0.442, 20.025], [4.02, 0.657, 19.977], [1.294, 7.624, 22.295], [1.542, 4.108, 20.168], [2.666, 0.622, 23.765], [2.792, 9.548, 19.737], [1.496, 7.691, 20.162], [3.962, 5.871, 23.391], [7.684, 1.822, 15.646], [6.546, 4.123, 22.288], [5.926, 8.007, 14.393], [10.357, 7.624, 23.818], [5.113, 4.122, 23.816], [2.669, 7.624, 23.767], [9.388, 9.203, 17.956], [6.853, 2.426, 17.966], [9.205, 9.371, 23.386], [2.702, 5.875, 21.81], [0.175, 2.374, 21.997], [5.421, 9.374, 21.998], [4.063, 4.12, 20.029], [9.207, 2.373, 23.387], [5.614, 0.802, 18.556], [8.621, 0.024, 16.6], [5.108, 0.623, 23.818], [2.94, 2.425, 19.716], [7.915, 0.624, 23.751], [10.356, 0.622, 23.815], [2.879, 5.773, 19.715], [0.708, 8.287, 13.743], [7.918, 4.125, 23.764], [6.787, 4.378, 20.191], [6.538, 0.623, 22.286], [7.949, 2.38, 21.803], [8.177, 9.415, 19.652], [0.178, 5.874, 22.002], [10.36, 4.121, 23.817], [1.467, 0.732, 20.216], [1.292, 0.623, 22.293], [9.207, 5.87, 23.389], [1.524, 2.204, 18.235], [0.063, 3.516, 16.44], [6.541, 7.623, 22.285], [6.753, 7.552, 19.711], [5.666, 4.002, 18.641], [9.241, 7.516, 19.862], [4.187, 6.348, 15.757], [2.7, 2.369, 21.811], [8.396, 5.559, 19.487], [5.423, 2.374, 21.998], [10.285, 1.992, 19.413], [2.563, 4.031, 16.36], [3.321, 4.949, 14.569], [4.372, 2.424, 18.212], [8.935, 5.626, 12.479], [4.22, 9.792, 17.896], [1.855, 6.216, 18.036], [4.258, 7.703, 14.635], [1.607, 2.518, 16.496], [6.998, 9.936, 17.761], [2.816, 9.814, 16.812], [4.834, 1.039, 15.041], [6.582, 1.392, 14.006], [7.432, 10.092, 14.553], [4.628, 5.758, 18.362], [8.021, 3.243, 12.394], [1.702, 9.24, 18.016], [9.796, 5.894, 17.955], [3.348, 6.881, 13.349], [0.228, 7.434, 16.21], [5.378, 7.643, 18.183], [3.025, 0.476, 14.054], [1.747, 7.428, 12.668], [6.635, 0.314, 20.156]]}, "structure_after_r2SCAN": {"cell_angstrom": [10.5, 10.5, 29.0], "elements": "O O O O O O O O Si O Si O O O Si O Si O O Si O Si O O Si Si Si O O O Si O O O Si O Si O O O Si O O O O O O O O Si Si Si Si O Si O O O O Si O O Si O Si O Si O O O Si Si Hf O O Hf Hf O O O O Hf O O O O O Hf O Hf O O O O Hf O O Hf O Hf O Hf O O O O O O Hf O O O O Hf Hf Hf O Hf O O Hf O O O Hf O Hf O O O Hf Hf O O Hf O Hf O O O Hf O Hf O Po O O O O Al Al O Al O Po O O O O O O O Po Po Al O", "tags": "0010101011011011001010000001111001010101011010001010001011110011101010112121222212122121111211212112121222112222121121221121221221221121111212111111111111111111111111", "positions_angstrom": [[5.346, 7.885, 5.5], [6.791, 5.822, 5.901], [7.417, 1.851, 10.272], [0.037, 2.566, 6.716], [9.035, 7.377, 10.611], [3.437, 4.273, 8.135], [0.089, 3.477, 12.795], [1.665, 0.792, 5.748], [7.379, 8.176, 13.766], [8.843, 4.188, 14.81], [1.586, 2.216, 6.51], [7.32, 4.511, 10.025], [10.087, 9.538, 15.225], [2.336, 8.826, 7.247], [8.299, 0.778, 9.404], [1.554, 2.752, 9.874], [7.77, 0.373, 6.349], [4.191, 5.452, 5.877], [7.34, 8.609, 12.202], [1.474, 7.513, 7.723], [4.327, 1.019, 12.161], [8.383, 5.905, 6.17], [7.542, 0.557, 7.945], [5.347, 9.317, 7.697], [9.937, 8.491, 5.96], [5.214, 8.133, 8.811], [2.143, 9.734, 5.886], [1.868, 1.988, 14.088], [1.53, 5.191, 14.373], [3.984, 8.618, 9.703], [0.912, 1.217, 10.11], [5.153, 6.782, 7.896], [8.458, 3.424, 8.036], [2.856, 3.214, 12.113], [2.932, 2.97, 8.95], [4.132, 2.444, 9.86], [5.375, 6.476, 6.299], [8.264, 9.863, 10.165], [8.534, 5.994, 7.796], [2.38, 8.688, 11.685], [9.028, 3.075, 6.538], [8.742, 7.527, 14.294], [9.817, 5.029, 9.834], [8.937, 9.77, 6.05], [0.919, 6.227, 11.484], [9.098, 7.178, 5.424], [3.725, 9.862, 5.445], [1.899, 6.135, 6.943], [9.906, 1.176, 9.454], [8.52, 4.809, 8.906], [7.798, 8.405, 10.657], [2.922, 4.879, 6.704], [5.168, 9.394, 6.068], [10.449, 7.977, 7.415], [10.264, 7.992, 14.778], [0.84, 8.941, 5.181], [6.53, 7.959, 9.747], [1.768, 10.364, 9.724], [0.964, 1.248, 11.758], [1.377, 2.57, 12.632], [6.382, 10.398, 5.635], [2.355, 1.893, 7.897], [2.425, 8.88, 10.106], [5.608, 3.276, 11.722], [7.117, 3.254, 11.051], [8.192, 1.866, 5.841], [4.207, 2.465, 11.482], [2.261, 3.598, 5.913], [1.673, 7.634, 9.314], [8.988, 4.465, 5.686], [9.896, 6.064, 11.118], [9.136, 4.118, 13.246], [3.97, 1.804, 23.125], [2.433, 0.411, 15.853], [2.68, 3.557, 23.495], [0.226, 7.195, 18.196], [1.304, 3.556, 22.025], [0.182, 8.806, 21.728], [7.962, 5.299, 21.534], [7.956, 8.801, 21.534], [9.201, 3.228, 18.87], [3.966, 8.804, 23.126], [4.0, 7.23, 19.356], [5.435, 5.305, 21.727], [5.12, 7.054, 23.546], [3.529, 8.776, 14.944], [2.708, 8.804, 21.542], [0.693, 4.935, 16.251], [7.228, 4.557, 17.516], [8.542, 3.021, 16.832], [9.426, 1.131, 17.379], [7.926, 7.052, 23.486], [9.354, -0.048, 19.785], [4.046, 0.07, 19.696], [1.303, 7.057, 22.027], [1.503, 3.516, 19.894], [2.675, 0.054, 23.496], [2.818, 8.973, 19.473], [1.522, 7.135, 19.878], [3.972, 5.304, 23.123], [7.862, 1.54, 15.268], [6.555, 3.555, 22.02], [6.047, 7.409, 14.134], [10.367, 7.056, 23.55], [5.122, 3.554, 23.547], [2.678, 7.057, 23.498], [9.451, 8.746, 17.72], [6.863, 1.919, 17.652], [9.215, 8.804, 23.118], [2.712, 5.308, 21.541], [0.184, 1.806, 21.729], [5.431, 8.806, 21.73], [4.034, 3.558, 19.767], [9.216, 1.805, 23.118], [5.635, 0.243, 18.294], [8.66, -0.391, 16.452], [5.118, 0.055, 23.549], [2.957, 1.836, 19.456], [7.925, 0.057, 23.483], [10.365, 0.055, 23.547], [2.836, 5.199, 19.438], [0.848, 7.973, 13.638], [7.928, 3.557, 23.496], [6.774, 3.833, 19.936], [6.548, 0.056, 22.017], [7.958, 1.813, 21.534], [8.22, 8.926, 19.426], [0.187, 5.307, 21.734], [10.369, 3.553, 23.549], [1.492, 0.166, 19.933], [1.301, 0.056, 22.025], [9.216, 5.303, 23.12], [1.535, 1.685, 17.981], [0.105, 3.007, 16.207], [6.55, 7.056, 22.017], [6.779, 6.922, 19.431], [5.644, 3.456, 18.407], [9.272, 7.019, 19.618], [4.118, 6.127, 15.626], [2.71, 1.802, 21.543], [8.325, 5.127, 19.274], [5.432, 1.806, 21.729], [10.315, 1.535, 19.225], [2.608, 3.606, 16.173], [3.401, 4.6, 14.522], [4.379, 1.852, 17.946], [9.049, 5.502, 12.397], [4.305, 9.218, 17.588], [1.761, 5.648, 17.771], [4.35, 7.331, 14.359], [1.654, 2.064, 16.257], [7.05, 9.424, 17.525], [2.896, 9.324, 16.535], [4.912, 0.838, 14.75], [6.704, 0.949, 13.793], [7.308, 9.652, 14.566], [4.564, 5.179, 18.06], [8.016, 3.176, 12.423], [1.78, 8.676, 17.705], [9.687, 5.405, 17.646], [3.447, 6.521, 13.099], [0.22, 7.003, 15.982], [5.399, 7.016, 17.915], [3.082, 0.162, 13.843], [1.894, 7.191, 12.529], [6.647, -0.24, 19.894]]}, "run_times": ["melt and quench of 2 cells with the learned potential PET-MAD, 64 runs (166 atoms): 2,505 to 5,119 s each on 4 vCPUs (AMD EPYC, Intel Xeon).", "r²SCAN relaxation, 127 runs (166 atoms): 404 to 3,787 s each on 16 vCPUs (AMD EPYC, Intel Xeon).", "HSE06 single point, 4 runs (166 atoms): 652 to 1,815 s each on 16 vCPUs (AMD EPYC, Intel Xeon)."]}